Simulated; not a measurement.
{"series": "The ions of La(NH2)₃₋ₙ(OEt)ₙ, in the gas", "what_changes": "the number of NH2 ligands that OEt replaces, n", "about": "These values are gathered from the members' own records, and the series may have further members that aren't given here. A pair of members is compared in the methods that have both. The methods disagree on it if two put it in opposite orders, each by more than any stated margin, and it's otherwise too close to tell if one is within that margin. Signs are counted likewise. A percentage is null where the mean size is within the margin. Agreement between methods doesn't show that they're right.", "quantities": [{"quantity": "the vertical ionisation energy, in eV", "methods_and_checks": ["Single points in PySCF, in a triple-zeta basis with diffuse functions (quadruple zeta for CCSD(T)), on ωB97X-D3(BJ) structures, with a shared spin–orbit shift and, unless the value is vertical, zero-point energy. A member may never have been made. The check that follows covers only the members that are marked as within it. On 24 measured vertical ionisation energies of transition metals' compounds (d⁰ and d¹⁰ halides and oxides, metallocenes and two carbonyls), ωB97M-V is off by a mean of 0.22 eV (2.3%), which passes the limit of 5% that was set beforehand, as do its trends."], "members": [{"member": "La(NH2)3", "ωB97M-V": 8.41, "PBE0-D3(BJ)": 7.75, "r²SCAN-D4": 7.42, "B2GP-PLYP-D3(BJ)": 8.11, "CCSD(T)": 8.34}, {"member": "La(NH2)(OEt)2", "ωB97M-V": 8.39, "PBE0-D3(BJ)": 8.07, "r²SCAN-D4": 7.73, "B2GP-PLYP-D3(BJ)": 8.32, "CCSD(T)": 8.39}, {"member": "La(OEt)3", "ωB97M-V": 9.03, "PBE0-D3(BJ)": 8.42, "r²SCAN-D4": 7.95, "B2GP-PLYP-D3(BJ)": 9.11}], "agreement": {"margin": 0.05, "all methods": {"on_each_member's_sign": {"agree": 3, "disagree": 0}, "on_each_pair's_order": {"agree": 2, "disagree": 0, "too_close_to_tell": 1}}, "PBE0-D3(BJ) against ωB97M-V": {"on_each_member's_sign": {"agree": 3, "disagree": 0}, "on_each_pair's_order": {"agree": 2, "disagree": 0, "too_close_to_tell": 1}, "mean_difference": -0.53, "mean_absolute_difference_as_percent_of_the_mean_size": 6.2, "mean_absolute_difference_in_changes_between_members_as_percent_of_their_mean_size": 53.1}, "r²SCAN-D4 against ωB97M-V": {"on_each_member's_sign": {"agree": 3, "disagree": 0}, "on_each_pair's_order": {"agree": 2, "disagree": 0, "too_close_to_tell": 1}, "mean_difference": -0.91, "mean_absolute_difference_as_percent_of_the_mean_size": 10.6, "mean_absolute_difference_in_changes_between_members_as_percent_of_their_mean_size": 65.6}, "B2GP-PLYP-D3(BJ) against ωB97M-V": {"on_each_member's_sign": {"agree": 3, "disagree": 0}, "on_each_pair's_order": {"agree": 2, "disagree": 0, "too_close_to_tell": 1}, "mean_difference": -0.0967, "mean_absolute_difference_as_percent_of_the_mean_size": 1.7, "mean_absolute_difference_in_changes_between_members_as_percent_of_their_mean_size": 59.4}, "CCSD(T) against ωB97M-V": {"on_each_member's_sign": {"agree": 2, "disagree": 0}, "on_each_pair's_order": {"agree": 0, "disagree": 0, "too_close_to_tell": 1}, "mean_difference": -0.035, "mean_absolute_difference_as_percent_of_the_mean_size": 0.4, "mean_absolute_difference_in_changes_between_members_as_percent_of_their_mean_size": null}}}, {"quantity": "the adiabatic ionisation energy, in eV", "methods_and_checks": ["Single points in PySCF, in a triple-zeta basis with diffuse functions (quadruple zeta for CCSD(T)), on ωB97X-D3(BJ) structures, with a shared spin–orbit shift and, unless the value is vertical, zero-point energy. A member may never have been made. Each ion has the lowest form that any start reached. Other isomers weren't searched for, and may lie lower. The check that follows covers only the members that are marked as within it. On 23 measured adiabatic ionisation energies of transition metals' compounds (small oxides, carbonyls, Cp compounds and three monofluorides), ωB97M-V is off by a mean of 0.22 eV (2.9%), which passes the limit of 5% that was set beforehand, as do its trends."], "members": [{"member": "La(NH2)3", "ωB97M-V": 7.63, "PBE0-D3(BJ)": 7.38, "r²SCAN-D4": 7.22, "B2GP-PLYP-D3(BJ)": 7.59, "CCSD(T)": 7.67}, {"member": "La(NH2)(OEt)2", "ωB97M-V": 7.48, "PBE0-D3(BJ)": 7.35, "r²SCAN-D4": 7.24, "B2GP-PLYP-D3(BJ)": 7.4, "CCSD(T)": 7.44}, {"member": "La(OEt)3", "ωB97M-V": 8.07, "PBE0-D3(BJ)": 7.92, "r²SCAN-D4": 7.79, "B2GP-PLYP-D3(BJ)": 8.15}], "agreement": {"margin": 0.05, "all methods": {"on_each_member's_sign": {"agree": 3, "disagree": 0}, "on_each_pair's_order": {"agree": 2, "disagree": 0, "too_close_to_tell": 1}}, "PBE0-D3(BJ) against ωB97M-V": {"on_each_member's_sign": {"agree": 3, "disagree": 0}, "on_each_pair's_order": {"agree": 2, "disagree": 0, "too_close_to_tell": 1}, "mean_difference": -0.177, "mean_absolute_difference_as_percent_of_the_mean_size": 2.3, "mean_absolute_difference_in_changes_between_members_as_percent_of_their_mean_size": 20.3}, "r²SCAN-D4 against ωB97M-V": {"on_each_member's_sign": {"agree": 3, "disagree": 0}, "on_each_pair's_order": {"agree": 2, "disagree": 0, "too_close_to_tell": 1}, "mean_difference": -0.31, "mean_absolute_difference_as_percent_of_the_mean_size": 4.0, "mean_absolute_difference_in_changes_between_members_as_percent_of_their_mean_size": 28.8}, "B2GP-PLYP-D3(BJ) against ωB97M-V": {"on_each_member's_sign": {"agree": 3, "disagree": 0}, "on_each_pair's_order": {"agree": 3, "disagree": 0}, "mean_difference": -0.0133, "mean_absolute_difference_as_percent_of_the_mean_size": 0.9, "mean_absolute_difference_in_changes_between_members_as_percent_of_their_mean_size": 27.1}, "CCSD(T) against ωB97M-V": {"on_each_member's_sign": {"agree": 2, "disagree": 0}, "on_each_pair's_order": {"agree": 1, "disagree": 0}, "mean_difference": 0.0, "mean_absolute_difference_as_percent_of_the_mean_size": 0.5, "mean_absolute_difference_in_changes_between_members_as_percent_of_their_mean_size": 53.3}}}, {"quantity": "the adiabatic electron affinity, in eV", "methods_and_checks": ["Single points in PySCF, in a triple-zeta basis with diffuse functions (quadruple zeta for CCSD(T)), on ωB97X-D3(BJ) structures, with a shared spin–orbit shift and, unless the value is vertical, zero-point energy. A member may never have been made. Each ion has the lowest form that any start reached. Other isomers weren't searched for, and may lie lower. The check that follows covers only the members that are marked as within it. On 36 measured adiabatic electron affinities of transition metals' compounds (mostly oxides and carbonyls, with only two halides), ωB97M-V is off by a mean of 0.20 eV (9.8%), which passes the limit of 12% that was set beforehand, as do its trends."], "members": [{"member": "La(NH2)3", "ωB97M-V": 0.13, "PBE0-D3(BJ)": 0.27, "r²SCAN-D4": 0.28, "B2GP-PLYP-D3(BJ)": 0.26, "CCSD(T)": 0.32}, {"member": "La(NH2)(OEt)2", "ωB97M-V": 0.28, "PBE0-D3(BJ)": 0.44, "r²SCAN-D4": 0.45, "B2GP-PLYP-D3(BJ)": 0.39}, {"member": "La(OEt)3", "ωB97M-V": 0.35, "PBE0-D3(BJ)": 0.51, "r²SCAN-D4": 0.51, "B2GP-PLYP-D3(BJ)": 0.46}], "agreement": {"margin": 0.05, "all methods": {"on_each_member's_sign": {"agree": 3, "disagree": 0}, "on_each_pair's_order": {"agree": 3, "disagree": 0}}, "PBE0-D3(BJ) against ωB97M-V": {"on_each_member's_sign": {"agree": 3, "disagree": 0}, "on_each_pair's_order": {"agree": 3, "disagree": 0}, "mean_difference": 0.153, "mean_absolute_difference_as_percent_of_the_mean_size": 60.5, "mean_absolute_difference_in_changes_between_members_as_percent_of_their_mean_size": 9.1}, "r²SCAN-D4 against ωB97M-V": {"on_each_member's_sign": {"agree": 3, "disagree": 0}, "on_each_pair's_order": {"agree": 3, "disagree": 0}, "mean_difference": 0.16, "mean_absolute_difference_as_percent_of_the_mean_size": 63.2, "mean_absolute_difference_in_changes_between_members_as_percent_of_their_mean_size": 9.1}, "B2GP-PLYP-D3(BJ) against ωB97M-V": {"on_each_member's_sign": {"agree": 3, "disagree": 0}, "on_each_pair's_order": {"agree": 3, "disagree": 0}, "mean_difference": 0.117, "mean_absolute_difference_as_percent_of_the_mean_size": 46.1, "mean_absolute_difference_in_changes_between_members_as_percent_of_their_mean_size": 9.1}}}, {"quantity": "the peak of the total cross section for ionisation by electrons, in Å²", "methods_and_checks": ["The binary-encounter-Bethe (BEB) model, on PySCF's Hartree–Fock orbitals with its threshold moved to DFT's ionisation energy, or on G₀W₀'s levels from ωB97X-D3(BJ). Both have core potentials beyond Ne. On 1 measured peak cross section of a transition metal's compound, BEB on Hartree–Fock's levels is off by 0.30 Å² (2.0%), but that is too few to judge."], "members": [{"member": "La(NH2)3", "BEB on Hartree–Fock's levels": 13.8, "BEB on G₀W₀'s levels": 15.7}, {"member": "La(NH2)(OEt)2", "BEB on Hartree–Fock's levels": 22.0, "BEB on G₀W₀'s levels": 25.3}, {"member": "La(OEt)3", "BEB on Hartree–Fock's levels": 26.5, "BEB on G₀W₀'s levels": 30.3}], "agreement": {"BEB on G₀W₀'s levels against BEB on Hartree–Fock's levels": {"on_each_member's_sign": {"agree": 3, "disagree": 0}, "on_each_pair's_order": {"agree": 3, "disagree": 0}, "mean_difference": 3.0, "mean_absolute_difference_as_percent_of_the_mean_size": 14.4, "mean_absolute_difference_in_changes_between_members_as_percent_of_their_mean_size": 15.0}}}, {"quantity": "the mean static electronic polarisability, in Å³", "methods_and_checks": ["ωB97M-V without its VV10 term, in PySCF, with all electrons in x2c-TZVPPall and diffuse functions. The polarisability is the electronic part alone, from the dipole in small static fields. The check that follows covers only the members that are marked as within it. On 16 measured polarisabilities (of hydrides, halides, three metallocenes and OsO4), ωB97M-V is off by a mean of 0.31 Å³ (3.6%), which passes the limit of 6% that was set beforehand, as do its trends."], "members": [{"member": "La(NH2)3", "ωB97M-V": 11.9}, {"member": "La(NH2)(OEt)2", "ωB97M-V": 17.4}, {"member": "La(OEt)3", "ωB97M-V": 20.1}]}]}